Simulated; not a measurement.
{"formula": "Fe13Si2", "space_group": "C2/m", "property": "magnetic moments under pressure", "method": {"name": "r²SCAN, from cells of slightly less and more volume with the shape and atoms relaxed, at 0 K", "program": "dft", "known_error": "In our tests of r²SCAN on three strongly magnetic metals, the net moment's fall with pressure was within 12% of the measured one in two of them, but three times too small in YFe₂, and in 29 crystals whose d ln m/d ln V was 1 or more, another meta-GGA found no magnetic order in half, and typically differed by a factor of two in the rest."}, "notes": ["The remaining notes are on the crystal's structure and ground state.", "r²SCAN can give a metal moments that are too large, or that the real one lacks, and can choose the wrong order."], "structure": {"cell": {"a": 12.14, "b": 4.039, "c": 7.309, "beta": 105.77}, "sites": [["Fe", "2a", 0, 0, 0], ["Fe", "4i", 0.0646, 0, 0.3997], ["Fe", "4i", 0.1367, 0, 0.8046], ["Fe", "4i", 0.2651, 0, 0.5933], ["Fe", "4i", 0.3351, 0, 0.0013], ["Fe", "4i", 0.4016, 0, 0.3991], ["Fe", "4i", 0.4637, 0, 0.7996], ["Si", "4i", 0.2017, 0, 0.2041]], "relaxed_in": "r²SCAN", "starting_structure": "a guess, made by putting other elements into another crystal's structure, and relaxing or resizing it with learned potentials"}, "values": {"log_moment_slope_with_log_volume": 0.75, "hydrostatic_bulk_modulus_GPa": 174}, "ground_state": {"method": "r²SCAN", "program": "dft", "energy_above_hull_meV_per_atom": 0, "magnetic_order": "ferromagnetic"}, "notes_on_the_results": {"notes": ["With 2% less and more volume (steps of 0.02 in ln V), and the shape and atoms relaxed, in the same magnetic order, the pressure changes by +3.66 and −3.32 GPa, which is a bulk modulus of 174 GPa. Each 1% of volume changes a by 0.35%, b by 0.34% and c by 0.31%, and the angles too.", "The integral of the spin density's size, which is 2.41 μB per atom, changes by −1.50% when squeezed and by +1.48% when stretched, so d ln m/d ln V is 0.75. The net moment changes by −0.448 and +0.448 μB per formula unit."]}, "run_times": {"this_property": ["r²SCAN relaxation in a fixed cell, 9 runs (15 atoms, 576 k-points, spin-polarised): from 54 s (2 steps) to 91 s (4 steps) on 16 vCPUs (AMD EPYC), summing to 10 min."]}}